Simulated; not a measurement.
{"series": "Guests making the same hops into vacancies of amorphous Ru₅₀Zr₅₀, in which only the guest changes", "guest": "Au", "host": "amorphous Ru₅₀Zr₅₀", "what": "One Au atom on a site of Ru or Zr, hopping into a vacancy of that site's element beside it. A real glass needn't diffuse by vacancies, which can close up, above all when it's warm.", "method": "Plane-wave PAW DFT in our DFT code, in neutral cells at the host's own lattice, with a Gaussian smearing of 0.1 eV and no vibrational terms. r²SCAN relaxed the atoms to about 0.025 eV/Å, and ran climbing-image elastic bands to 0.06, at the one k-point (¼, ¼, ¼) and without the program's default test that a top has only one unstable direction. Its energies are single points with a search for lower electronic states, on a shifted 2×2×2 mesh, with a smooth cutoff centred on 510 eV, and are extrapolated to no smearing. PBEsol and RPBE have the same structures, scaled to the host's volume in that functional, with no relaxation or search of their own, so a very low barrier can come out negative. They start from r²SCAN's state, or for a foreign guest from V to Ni afresh, with a moment on it.", "search": "The learned potential PET-MAD-S 1.6 tried 24 random vacancies, each with up to three of its nearest like atoms. 14 stayed open at both ends of a hop with a barrier, and each took its easiest such hop. r²SCAN ran 12 of them for the host's own atom, and these are among those that it confirmed. So they aren't a fair sample of all its sites, and probably favour that atom over a guest. A guest starts from that atom's band. The potential also relaxed three bowed paths for it, and r²SCAN ran the lowest that went another way, if that was about as low. Other neighbours' hops, and the vacancy's way back round the guest, weren't tried.", "definitions": "The substitution energy is that of exchanging a host atom for the guest, with both elements as reservoirs. It and the binding count from any lower state to which the host relaxed once its atom was put back (host_settled_by_eV). A vacancy's formation energy is against its own element too. The binding is positive where the guest makes the vacancy cheaper to form. The barrier is the path's top over its start. The activation over the host's own atom is the guest's barrier, less that atom's on the same hop and less the binding. An element's reference is its crystal, relaxed in each functional: face-centred cubic Au; hexagonal close-packed Ru; hexagonal close-packed Zr. A rate is (kT/h) exp(−barrier/kT), with that prefactor assumed, for a guest that is already at the start. It ignores the hop back, and so is no rate of diffusion. Neighbours lie within 0.45 Å of the sum of the two covalent radii. Charges and volumes are Bader's, and are null where the program warned of unstable basins at or beside the guest, and for Be, whose charges proved erratic. Moments are Hirshfeld's, and in a host that is otherwise no magnet a small one on the cell alone may be an artefact. atoms_near lists those within 3.6 Å of the guest, by their x, y and z from it in Å. band is at the one k-point, and gives each image's distance of the guest from its start in Å, and its energy in eV. Of the other bands, an unfinished one was usually stopped as too high, so its top is no saddle, and one to no well ends under 0.05 eV below its top. band's_warnings are the program's own codes. estimated_change_at_a_relaxed_volume_eV comes from the pressures and the bulk modulus, and isn't included in any value.", "lab_check": "This missed its check. In 14 cases in glasses of metals alone, changes between guests in the main method's mean activation over the host's own atom were set against those in measured activation energies of diffusion (Hahn et al., 1987; Dörner and Mehrer, 1991; Sharma et al., 1994; Faupel et al., 2003). They were off by a mean of 0.28 eV, or 99% of their measured size, and 3 of the 6 over 0.3 eV had the right sign. No barrier, binding, substitution energy or vacancy's energy was checked by itself.", "known_errors": "Sites differ, and one guest's barriers in one host scatter by a median 60% of their mean. A missed path leaves a barrier too high. Twice as many bowed paths from another seed moved 48 barriers by a mean of 0.000 eV (0.0% of their mean size). Going from the one k-point to the mesh moved 1309 barriers of voids and vacancies by a mean of 0.05 eV (5% of their mean size), and a 3×3×3 mesh then moved 16 voids' barriers by a mean of 0.02 eV (1% of their mean size). VASP's r²SCAN, on the same structures, differed from 23 barriers by a mean of 0.005 eV (0.5% of their mean size). The test of a top's order left 13 voids' barriers unchanged, 12 of them in metallic glasses. Three more, in trial cells of nitrides, gave no comparison, as the repeat found a lower start. No larger cell was tried.", "the_host": {"cells": "3 periodic cells with no surface, chosen from four or five for a low energy and no strong Bragg peak, though so small a cell can be partly ordered or demixed. Learned potentials quenched them from the melt (NEP89, under 1 GPa, at about 7 and 30 K/ps; PET-MAD-S 1.6 at about 50 K/ps). The learned PET-MAD-S 1.6 annealed each briefly and kept whichever of 570 or more local disturbances, swaps of unlike atoms among them, lowered it, and r²SCAN relaxed it to about zero stress. Such a glass can still settle further, and a deposited film can be more porous, less pure or crystalline.", "atoms_in_a_cell": {"Ru": 50, "Zr": 50}, "in_r²SCAN_without_spin": {"density_g_cm3": 8.82, "one_cell's_rough_bulk_modulus_GPa": 170, "states_at_the_Fermi_level_per_eV_and_atom": 0.71}}, "over_the_hops": {"on_Ru_sites": {"substitution_energy_eV": {"count": 3, "mean": {"r²SCAN": -0.42, "PBEsol": -0.49, "RPBE": -0.34}, "r²SCAN's_range": [-0.69, -0.12], "r²SCAN's_standard_error": 0.17, "methods'_agreement_beyond_0.05_eV": {"on_each_member's_sign": {"agree": 3, "disagree": 0}, "on_each_pair's_order": {"agree": 3, "disagree": 0}}}, "binding_to_the_vacancy_eV": {"count": 3, "mean": {"r²SCAN": 0.07, "PBEsol": 0.05, "RPBE": 0.09}, "r²SCAN's_range": [0.01, 0.17], "r²SCAN's_standard_error": 0.05, "methods'_agreement_beyond_0.05_eV": {"on_each_member's_sign": {"agree": 1, "disagree": 0, "too_close_to_tell": 2}, "on_each_pair's_order": {"agree": 2, "disagree": 0, "too_close_to_tell": 1}}}, "barrier_eV": {"count": 3, "mean": {"r²SCAN": 0.84, "PBEsol": 0.85, "RPBE": 0.74}, "r²SCAN's_range": [0.54, 1.17], "r²SCAN's_standard_error": 0.18, "methods'_agreement_beyond_0.05_eV": {"on_each_member's_sign": {"agree": 3, "disagree": 0}, "on_each_pair's_order": {"agree": 3, "disagree": 0}}}, "activation_over_the_host's_own_atom_eV": {"count": 3, "mean": {"r²SCAN": -0.24, "PBEsol": -0.23, "RPBE": -0.3}, "r²SCAN's_range": [-0.39, -0.02], "r²SCAN's_standard_error": 0.11, "methods'_agreement_beyond_0.05_eV": {"on_each_member's_sign": {"agree": 2, "disagree": 0, "too_close_to_tell": 1}, "on_each_pair's_order": {"agree": 2, "disagree": 0, "too_close_to_tell": 1}}}}, "on_Zr_sites": {"substitution_energy_eV": {"count": 1, "mean": {"r²SCAN": 1.16, "PBEsol": 1.08, "RPBE": 1.08}, "methods'_agreement_beyond_0.05_eV": {"on_each_member's_sign": {"agree": 1, "disagree": 0}}}, "binding_to_the_vacancy_eV": {"count": 1, "mean": {"r²SCAN": 0.15, "PBEsol": 0.16, "RPBE": 0.16}, "methods'_agreement_beyond_0.05_eV": {"on_each_member's_sign": {"agree": 1, "disagree": 0}}}, "barrier_eV": {"count": 1, "mean": {"r²SCAN": 0.49, "PBEsol": 0.53, "RPBE": 0.46}, "methods'_agreement_beyond_0.05_eV": {"on_each_member's_sign": {"agree": 1, "disagree": 0}}}, "activation_over_the_host's_own_atom_eV": {"count": 1, "mean": {"r²SCAN": -0.01, "PBEsol": 0.05, "RPBE": -0.02}, "methods'_agreement_beyond_0.05_eV": {"on_each_member's_sign": {"agree": 0, "disagree": 0, "too_close_to_tell": 1}}}}}, "hops": [{"hop": 1, "cell": 1, "between_sites_of": "Ru", "barrier_eV": {"r²SCAN": 0.54, "PBEsol": 0.55, "RPBE": 0.49}, "end_over_start_eV": {"r²SCAN": 0.12, "PBEsol": 0.14, "RPBE": 0.11}, "substitution_energy_eV": {"r²SCAN": -0.69, "PBEsol": -0.75, "RPBE": -0.59}, "binding_to_the_vacancy_eV": {"r²SCAN": 0.03, "PBEsol": 0.03, "RPBE": 0.07}, "activation_over_the_host's_own_atom_eV": {"r²SCAN": -0.02, "PBEsol": -0.05, "RPBE": -0.08}, "barrier_of_the_host's_own_atom_eV": {"r²SCAN": 0.53, "PBEsol": 0.56, "RPBE": 0.5}, "vacancy's_formation_energy_with_no_guest_eV": {"r²SCAN": 1.42, "PBEsol": 1.46, "RPBE": 1.37}, "log10_of_the_hop's_rate_per_s": {"100 °C": {"r²SCAN": 5.7, "PBEsol": 5.5, "RPBE": 6.3, "spread": 0.8}, "400 °C": {"r²SCAN": 9.1, "PBEsol": 9.1, "RPBE": 9.5, "spread": 0.4}}, "in_r²SCAN": {"with_no_vacancy": {"distance_from_the_site_Å": 0.2, "neighbours": {"Ru": {"count": 4, "shortest_Å": 2.76, "mean_Å": 2.81}, "Zr": {"count": 6, "shortest_Å": 2.84, "mean_Å": 2.95}}, "charge_e": -1.28, "volume_Å³": 23.4, "moment_μB": 0.0}, "at_the_start": {"neighbours": {"Ru": {"count": 3, "shortest_Å": 2.81, "mean_Å": 2.85}, "Zr": {"count": 6, "shortest_Å": 2.86, "mean_Å": 2.94}}, "charge_e": -1.44, "volume_Å³": 26.1, "moment_μB": 0.0, "atoms_near": "Ru 1.78 -1.33 1.72; Zr 0.62 2.69 -0.75; Ru -2.14 1.85 -0.49; Ru -2.81 -0.60 0.16; Zr -1.05 -1.96 1.85; Zr -1.47 -0.02 -2.52; Zr 2.25 -1.66 -0.93; Zr 1.04 1.55 2.31; Zr -0.84 -2.65 -1.21"}, "at_the_top": {"neighbours": {"Ru": {"count": 1, "shortest_Å": 2.73, "mean_Å": 2.73}, "Zr": {"count": 8, "shortest_Å": 2.76, "mean_Å": 3.12}}, "charge_e": -1.44, "volume_Å³": 27.3, "moment_μB": 0.0, "atoms_near": "Ru 0.51 -1.71 2.07; Zr 1.31 -2.34 -0.66; Zr -0.89 2.61 -0.31; Zr 0.27 0.07 -2.89; Zr -0.33 1.19 2.67; Zr -2.65 -0.28 -1.81; Ru 1.33 2.58 -1.58; Zr 3.15 0.29 -1.22; Zr 2.65 0.15 2.14; Ru 1.04 3.10 1.38; Zr -1.88 -2.93 -0.71"}, "moving_most_across_the_top": "the guest", "at_the_end": {"neighbours": {"Ru": {"count": 3, "shortest_Å": 2.85, "mean_Å": 2.9}, "Zr": {"count": 6, "shortest_Å": 2.77, "mean_Å": 2.89}}, "charge_e": -1.45, "volume_Å³": 25.9, "moment_μB": 0.0}, "jump_Å": 2.23, "neighbours_left_behind": 5, "other_atoms_that_moved_over_1_Å": [], "band": [[0.0, 0.0], [0.1, 0.04], [0.3, 0.06], [0.6, 0.19], [0.9, 0.44], [1.3, 0.61], [1.7, 0.44], [2.1, 0.3], [2.2, 0.28], [2.2, 0.24]], "moved_with_spin": false, "rise_in_the_cell's_pressure_from_start_to_top_GPa": -0.03, "estimated_change_at_a_relaxed_volume_eV": {"barrier": 0.0}}}, {"hop": 2, "cell": 1, "between_sites_of": "Ru", "barrier_eV": {"r²SCAN": 0.8, "PBEsol": 0.81, "RPBE": 0.7}, "end_over_start_eV": {"r²SCAN": 0.43, "PBEsol": 0.41, "RPBE": 0.38}, "substitution_energy_eV": {"r²SCAN": -0.45, "PBEsol": -0.5, "RPBE": -0.36}, "binding_to_the_vacancy_eV": {"r²SCAN": 0.17, "PBEsol": 0.14, "RPBE": 0.17}, "activation_over_the_host's_own_atom_eV": {"r²SCAN": -0.39, "PBEsol": -0.35, "RPBE": -0.42}, "barrier_of_the_host's_own_atom_eV": {"r²SCAN": 1.02, "PBEsol": 1.01}, "vacancy's_formation_energy_with_no_guest_eV": {"r²SCAN": 0.53, "PBEsol": 0.53, "RPBE": 0.5}, "log10_of_the_hop's_rate_per_s": {"100 °C": {"r²SCAN": 2.0, "PBEsol": 2.0, "RPBE": 3.4, "spread": 1.4}, "400 °C": {"r²SCAN": 7.1, "PBEsol": 7.1, "RPBE": 7.9, "spread": 0.8}}, "in_r²SCAN": {"with_no_vacancy": {"distance_from_the_site_Å": 0.2, "neighbours": {"Ru": {"count": 3, "shortest_Å": 2.82, "mean_Å": 2.9}, "Zr": {"count": 7, "shortest_Å": 2.75, "mean_Å": 2.87}}, "charge_e": -1.53, "volume_Å³": 23.8, "moment_μB": 0.0}, "at_the_start": {"neighbours": {"Ru": {"count": 2, "shortest_Å": 2.93, "mean_Å": 3.01}, "Zr": {"count": 7, "shortest_Å": 2.78, "mean_Å": 2.89}}, "charge_e": -1.64, "volume_Å³": 27.2, "moment_μB": 0.0, "atoms_near": "Zr 2.14 1.77 -0.09; Zr -0.39 -2.72 0.56; Zr 1.28 -0.85 -2.44; Zr -2.49 -0.62 -1.32; Zr -1.51 2.47 -0.12; Zr -1.40 0.13 2.54; Ru 0.78 1.89 2.10; Zr 2.02 -0.91 2.10; Ru 2.32 -2.02 -0.29"}, "at_the_top": {"neighbours": {"Zr": {"count": 8, "shortest_Å": 2.71, "mean_Å": 3.07}}, "charge_e": -1.52, "volume_Å³": 28.4, "moment_μB": 0.0, "atoms_near": "Zr -1.53 2.01 0.99; Zr 2.44 0.93 0.93; Zr 1.59 -1.72 -1.52; Zr -2.44 -1.35 -0.37; Zr -1.01 0.42 -2.92; Ru 0.98 1.18 3.01; Zr 2.09 1.53 -2.22; Zr -0.05 -3.18 1.30; Zr -1.12 -0.52 3.25; Ru -3.13 1.16 -0.99; Ru 1.10 3.34 0.63"}, "moving_most_across_the_top": "the guest", "at_the_end": {"neighbours": {"Ru": {"count": 2, "shortest_Å": 3.02, "mean_Å": 3.12}, "Zr": {"count": 7, "shortest_Å": 2.69, "mean_Å": 2.88}}, "charge_e": -1.6, "volume_Å³": 27.1, "moment_μB": 0.0}, "jump_Å": 2.25, "neighbours_left_behind": 5, "other_atoms_that_moved_over_1_Å": [], "band": [[0.0, 0.0], [0.2, 0.1], [0.7, 0.52], [1.2, 0.76], [1.8, 0.57], [2.0, 0.42], [2.2, 0.36]], "moved_with_spin": false, "rise_in_the_cell's_pressure_from_start_to_top_GPa": 0.1, "estimated_change_at_a_relaxed_volume_eV": {"barrier": 0.0}}}, {"hop": 3, "cell": 2, "between_sites_of": "Zr", "doubts": ["Some of these results are doubtful; see the notes after them."], "barrier_eV": {"r²SCAN": 0.49, "PBEsol": 0.53, "RPBE": 0.46}, "end_over_start_eV": {"r²SCAN": 0.43, "PBEsol": 0.48, "RPBE": 0.44}, "substitution_energy_eV": {"r²SCAN": 1.16, "PBEsol": 1.08, "RPBE": 1.08}, "binding_to_the_vacancy_eV": {"r²SCAN": 0.15, "PBEsol": 0.16, "RPBE": 0.16}, "activation_over_the_host's_own_atom_eV": {"r²SCAN": -0.01, "PBEsol": 0.05, "RPBE": -0.02}, "barrier_of_the_host's_own_atom_eV": {"r²SCAN": 0.35, "PBEsol": 0.32, "RPBE": 0.33}, "vacancy's_formation_energy_with_no_guest_eV": {"r²SCAN": 3.12, "PBEsol": 3.28, "RPBE": 2.94}, "log10_of_the_hop's_rate_per_s": {"100 °C": {"r²SCAN": 6.3, "PBEsol": 5.7, "RPBE": 6.6, "spread": 0.9}, "400 °C": {"r²SCAN": 9.5, "PBEsol": 9.2, "RPBE": 9.7, "spread": 0.5}}, "in_r²SCAN": {"with_no_vacancy": {"distance_from_the_site_Å": 0.3, "neighbours": {"Ru": {"count": 7, "shortest_Å": 2.8, "mean_Å": 2.95}, "Zr": {"count": 6, "shortest_Å": 2.88, "mean_Å": 3.13}}, "charge_e": -0.91, "volume_Å³": 21.9, "moment_μB": 0.0}, "at_the_start": {"neighbours": {"Ru": {"count": 7, "shortest_Å": 2.79, "mean_Å": 2.97}, "Zr": {"count": 5, "shortest_Å": 2.94, "mean_Å": 3.07}}, "charge_e": -0.89, "volume_Å³": 22.7, "moment_μB": 0.0, "atoms_near": "Ru -2.76 -0.27 -0.20; Ru -1.54 2.44 0.10; Ru 0.77 -1.94 -2.01; Ru 1.99 0.03 2.13; Zr 0.75 2.41 1.51; Ru 2.79 0.85 -0.37; Zr 2.34 -1.86 0.34; Zr -1.68 0.79 -2.38; Zr -1.18 -2.79 0.04; Ru 0.37 -2.19 2.19; Ru 1.68 0.80 -2.65; Zr 0.48 2.86 -1.68"}, "at_the_top": {"neighbours": {"Ru": {"count": 7, "shortest_Å": 2.66, "mean_Å": 2.89}, "Zr": {"count": 3, "shortest_Å": 2.9, "mean_Å": 3.0}}, "charge_e": -0.76, "volume_Å³": 22.6, "moment_μB": 0.0, "atoms_near": "Ru -1.67 -0.42 -2.03; Ru 1.16 0.07 2.49; Ru 1.49 -2.16 0.85; Ru -0.35 2.49 -1.37; Zr -0.80 1.88 2.05; Ru -2.64 1.33 0.19; Zr 1.83 2.40 0.06; Zr 0.02 -2.79 -1.34; Ru -1.72 -0.72 2.49; Ru 3.08 0.05 0.70; Ru -1.59 -2.87 0.84"}, "moving_most_across_the_top": "Zr, 5.7 Å from the guest", "at_the_end": {"neighbours": {"Ru": {"count": 7, "shortest_Å": 2.66, "mean_Å": 2.88}, "Zr": {"count": 4, "shortest_Å": 2.92, "mean_Å": 3.11}}, "charge_e": -0.78, "volume_Å³": 22.3, "moment_μB": 0.0}, "jump_Å": 1.95, "neighbours_left_behind": 7, "other_atoms_that_moved_over_1_Å": [], "band": [[0.0, 0.0], [0.6, 0.14], [1.1, 0.28], [1.5, 0.36], [1.7, 0.42], [1.8, 0.44], [1.9, 0.42]], "moved_with_spin": false, "rise_in_the_cell's_pressure_from_start_to_top_GPa": 0.25, "estimated_change_at_a_relaxed_volume_eV": {"barrier": 0.02}}, "notes_on_the_results": {"doubts": ["The end lies under 0.05 eV below the top, on the band or in the single points, so the guest may fall straight back."]}}, {"hop": 4, "cell": 3, "between_sites_of": "Ru", "barrier_eV": {"r²SCAN": 1.17, "PBEsol": 1.19, "RPBE": 1.02}, "end_over_start_eV": {"r²SCAN": 0.75, "PBEsol": 0.85, "RPBE": 0.66}, "substitution_energy_eV": {"r²SCAN": -0.12, "PBEsol": -0.23, "RPBE": -0.06}, "binding_to_the_vacancy_eV": {"r²SCAN": 0.01, "PBEsol": -0.02, "RPBE": 0.03}, "activation_over_the_host's_own_atom_eV": {"r²SCAN": -0.3, "PBEsol": -0.29, "RPBE": -0.39}, "barrier_of_the_host's_own_atom_eV": {"r²SCAN": 1.46, "PBEsol": 1.49, "RPBE": 1.38}, "vacancy's_formation_energy_with_no_guest_eV": {"PBEsol": 0.85, "RPBE": 0.92}, "log10_of_the_hop's_rate_per_s": {"100 °C": {"r²SCAN": -2.9, "PBEsol": -3.2, "RPBE": -0.8, "spread": 2.4}, "400 °C": {"r²SCAN": 4.4, "PBEsol": 4.2, "RPBE": 5.5, "spread": 1.3}}, "in_r²SCAN": {"with_no_vacancy": {"distance_from_the_site_Å": 0.1, "neighbours": {"Ru": {"count": 3, "shortest_Å": 2.83, "mean_Å": 2.86}, "Zr": {"count": 8, "shortest_Å": 2.76, "mean_Å": 2.92}}, "charge_e": -1.72, "volume_Å³": 24.2, "moment_μB": 0.0}, "at_the_start": {"neighbours": {"Ru": {"count": 2, "shortest_Å": 2.8, "mean_Å": 2.83}, "Zr": {"count": 8, "shortest_Å": 2.77, "mean_Å": 2.92}}, "charge_e": -1.96, "volume_Å³": 26.7, "moment_μB": 0.0, "atoms_near": "Zr -2.38 -0.90 1.11; Zr 2.12 0.91 1.58; Ru 0.38 2.69 0.68; Zr 0.72 -1.98 1.87; Zr -1.96 0.18 -2.02; Ru -2.15 1.84 0.45; Zr 0.66 2.13 -1.83; Zr 2.47 -0.71 -1.44; Zr -0.59 -2.65 -1.36; Zr -0.68 0.83 3.07"}, "at_the_top": {"neighbours": {"Zr": {"count": 6, "shortest_Å": 2.67, "mean_Å": 2.9}}, "charge_e": -1.63, "volume_Å³": 29.1, "moment_μB": 0.0, "atoms_near": "Zr -1.43 -2.24 0.11; Zr 2.69 0.06 -0.04; Zr -0.05 2.81 -0.36; Zr -2.72 0.86 -0.42; Zr 1.06 1.39 2.53; Zr -1.26 -0.84 -2.88; Ru 0.94 0.71 -3.15"}, "moving_most_across_the_top": "the guest", "at_the_end": {"neighbours": {"Ru": {"count": 1, "shortest_Å": 2.64, "mean_Å": 2.64}, "Zr": {"count": 7, "shortest_Å": 2.77, "mean_Å": 2.94}}, "charge_e": -1.7, "volume_Å³": 28.8, "moment_μB": 0.0}, "jump_Å": 2.7, "neighbours_left_behind": 6, "other_atoms_that_moved_over_1_Å": [], "band": [[0.0, 0.0], [0.0, 0.08], [0.1, 0.21], [0.3, 0.4], [0.7, 0.73], [1.2, 0.98], [1.7, 1.15], [2.3, 0.96], [2.5, 0.87], [2.6, 0.84], [2.7, 0.76]], "moved_with_spin": false, "rise_in_the_cell's_pressure_from_start_to_top_GPa": 0.15, "estimated_change_at_a_relaxed_volume_eV": {"barrier": 0.01}}}], "run_times": ["r²SCAN relaxations and elastic bands in our DFT code, for a hop into a vacancy, 5 runs (99 atoms): 27 to 80 s each on one H100.", "searches for lower electronic states, and single points in r²SCAN, PBEsol and RPBE, in our DFT code, 6 runs (99 to 100 atoms): 42 to 120 s each on one H200.", "a search for paths on the learned potential PET-MAD-S 1.6, 4 runs (99 atoms): 417 to 529 s each on 4 vCPUs (AMD EPYC).", "searches for lower electronic states, and single points in r²SCAN, PBEsol and RPBE, in our DFT code, 9 runs (99 to 100 atoms): 39 to 123 s each on one H100.", "r²SCAN relaxations in our DFT code, of a guest on the host's site, 4 runs (100 atoms): 218 to 287 s each on 8 vCPUs (AMD EPYC 9755).", "r²SCAN relaxations and elastic bands in our DFT code, for a hop into a vacancy, 3 runs (99 atoms): 30 to 33 s each on one H200.", "r²SCAN relaxation of an element's crystal in our DFT code, 3 runs (1 to 2 atoms): 7 to 12 s each on 8 vCPUs (AMD EPYC).", "PBEsol relaxation of an element's crystal in our DFT code, 3 runs (1 to 2 atoms): 7 to 9 s each on 8 vCPUs (AMD EPYC).", "RPBE relaxation of an element's crystal in our DFT code, 3 runs (1 to 2 atoms): 7 to 9 s each on 8 vCPUs (AMD EPYC)."]}